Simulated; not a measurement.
{"formula": "Y(SeO3)Cl", "space_group": "Pnma", "property": "effective masses", "method": {"name": "r²SCAN without spin–orbit coupling or phonons, as the bare bands' conductivity masses, averaged over each edge's carriers at 300 K", "program": "The DFT code and BoltzTraP2 26.3.1"}, "notes": ["A carrier's mass is the harmonic mean over directions.", "The distance to the next band is the least at one k-point, among the states within 0.1 eV of the edge.", "Coordinates of k are in the reciprocal axes of the conventional cell.", "The remaining notes are on the crystal's structure and ground state.", "The gap in r²SCAN is typically 20 to 30% too narrow, by our tests."], "caution": "Some of these results are doubtful; see the notes after them.", "values": {"electron_mass_mₑ": 3.9, "electron_masses_by_direction_mₑ": {"along b": 1.8, "along c": 10, "along a": 11}, "electron_density_of_states_mass_mₑ": 13, "effective_density_of_conduction_states_at_300_K_per_cm3": 1.2e+21, "conduction_bottom_at": "near k = (0, 0.27, 0.25)", "distance_to_the_next_conduction_band_eV": 0.0, "hole_mass_mₑ": 4.3, "hole_masses_by_direction_mₑ": {"along a": 2.8, "along c": 4.4, "along b": 8.5}, "hole_density_of_states_mass_mₑ": 7.4, "effective_density_of_valence_states_at_300_K_per_cm3": 5.1e+20, "valence_top_at": "zone-boundary point k = (0.5, 0, 0)", "distance_to_the_next_valence_band_eV": 0.0}, "structure": {"cell": {"a": 7.295, "b": 6.941, "c": 8.801}, "sites": [["Y", "4c", 0.1045, 0.25, 0.0387], ["Se", "4c", 0.2116, 0.25, 0.6327], ["Cl", "4c", 0.4374, 0.25, 0.1844], ["O", "4c", 0.2512, 0.25, 0.8199], ["O", "8d", 0.1409, 0.573, 0.0693]], "relaxed_in": "r²SCAN", "starting_structure": "a calculated one from the Materials Project"}, "ground_state": {"method": "r²SCAN", "program": "dft", "energy_above_hull_meV_per_atom": 0, "magnetic_order": "none"}, "notes_on_the_results": {"notes": ["Two bands meet at the valence top, to within 5 meV."], "on_the_method": {"known_error": "We have no test on bands as narrow as its electrons' and holes', whose masses depend strongly on the functional, and whose real carriers often hop as small polarons."}}, "run_times": {"this_property": ["r²SCAN single point with band energies, 6 runs (24 atoms, 24 k-points): from 17 s (bands at 30 k-points) to 84 s (bands at 320 k-points) on 16 vCPUs (Intel Xeon), summing to 4.3 min.", "r²SCAN single point with band energies (24 atoms, 24 k-points, bands at 2 k-points): 24 s on 4 vCPUs (AMD EPYC).", "BoltzTraP2, band interpolation and Boltzmann transport (24 atoms, 12 bands, 678 irreducible k-points): 12 s on 4 vCPUs (AMD EPYC).", "Together these used 71 vCPU-minutes."]}}